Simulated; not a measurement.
{"formula": "CuTcBr6", "space_group": "C2/m", "property": "refractive index and optical absorption", "method": {"name": "r²SCAN+rVV10 by independent particles, moved to HSE06's gap, without excitons, local fields, phonons or spin–orbit coupling", "program": "dft", "known_error": "We have no test on magnets, and in our tests on 54 other crystals with direct gaps over 1.2 eV, it missed the refractive index measured below the gap by 3% on average."}, "notes": ["The onsets share the error of HSE06's gap. In our tests on 44 magnetic insulators of 3d metals, HSE06 missed the measured gap, mostly an edge of absorption, by 0.7 eV on average, and was usually too wide.", "The remaining notes are on the crystal's structure and ground state.", "r²SCAN binds monovalent Cu in halides too weakly against divalent Cu and the metal, by 0.3 to 0.5 eV for each Cu atom in our tests against measurement. So it makes the real CuCl, CuBr and CuI unstable, and halides with less Cu too stable.", "Without a U, the gap in r²SCAN+rVV10 of a compound with moments on an open d shell can be several times too narrow.", "r²SCAN+rVV10 can choose the wrong magnetic order, or give one to a crystal that really has none."], "caution": "Some of these results are doubtful; see the notes after them.", "structure": {"cell": {"a": 6.558, "b": 10.916, "c": 6.569, "beta": 113.85}, "sites": [["Cu", "2a", 0, 0, 0], ["Tc", "2d", 0, 0.5, 0.5], ["Br", "4i", 0.2759, 0, 0.7251], ["Br", "8j", 0.2392, 0.1581, 0.2419]], "relaxed_in": "r²SCAN+rVV10", "starting_structure": "a calculated one from the Alexandria database"}, "values": {"refractive_index_at_long_wavelengths": 2.5, "electronic_permittivity": 6.26, "refractive_index_at_589_nm": 2.77, "refractive_index_at_589_nm_by_polarisation": {"along b": 1.89, "at 17° from c": 2.64, "at 41° from a": 3.72}, "birefringence_at_long_wavelengths": 0.105, "birefringence_at_589_nm": 1.833, "abbe_number": null, "onset_of_direct_absorption_at_1_per_μm_eV": 1.51, "onset_above_band_gap_eV": 0.09, "onset_of_direct_absorption_at_10_per_μm_eV": 1.9, "direct_absorption_at_589_nm_per_μm": 11, "efficiency_of_an_ideal_solar_cell_0.5_μm_thick_by_direct_absorption_percent": 28.3}, "ground_state": {"method": "r²SCAN+rVV10", "program": "dft", "energy_above_hull_meV_per_atom": 33, "magnetic_order": "antiferromagnetic"}, "notes_on_the_results": {"notes": ["Every transition is moved up by 1.12 eV, which makes the least direct gap 1.45 eV, as in HSE06. The band gap in HSE06 is 1.42 eV, and without phonons nothing is absorbed between the two.", "The transition across r²SCAN+rVV10's least direct gap is forbidden or nearly so: its Kane energy 2|p|²/m is under 0.01 eV. No transition at that point up to 3.0 eV higher has a mean Kane energy of 1 eV.", "Some polarisation reaches 1 per μm at 1.49 eV, and at 1.97 eV all of them do, a spread of 0.48 eV. The first polarisation lies along b and the last at 6° from a, 90° apart. In between, the strongest absorption falls back to 2.0 per μm, at 1.76 eV.", "Up to 8 eV, the mean ε₂, smoothed by 0.1 eV, has peaks of 3.8 at 2.1 eV, 4.7 at 2.7 eV, 5.8 at 4.2 eV and 5.5 at 5.3 eV.", "Light of 589 nm lies above the direct gap, so the index there is the real part of a complex one, which we haven't tested and which can change fast with the wavelength. The mean index doesn't rise from 656 nm to 486, where it is 3.38 and 2.96, so it has no Abbe number.", "The mean indices, the absorption, its onsets and the efficiency are from n and k averaged over the three principal polarisations, whose permittivities are the eigenvalues of the complex tensor. The electronic permittivity is the mean of those eigenvalues in the static limit, and so needn't be the mean index squared. At 589 nm the three polarisations have indices of 1.89, 2.75 and 3.67, and coefficients 4πk/λ of 6.8, 3.9 and 24 per μm. The principal polarisations aren't all linear here, so their indices differ from those of linear ones, which give the birefringence. The onsets that are given for single polarisations are for linear ones, which needn't be these. Where the polarisations differ much, a real film or powder can be far from their mean, depending on its grains' size and orientation.", "Sunlight (AM1.5G) offers 32.0 mA/cm² above the band gap of 1.42 eV, of which a film 500 nm thick on a mirror, with no reflection at its front, absorbs 27.4. With only the radiative loss of a perfect absorber with that gap, a film's efficiency would be 28.3%. That is as uncertain as the absorption near the edge.", "The shift exceeds the gap that it corrects, so the strength of the absorption near the edge is uncertain. Where that absorption is strong, the index is uncertain too, even at long wavelengths. In a magnet one shift for all transitions is crude, and those within an ion's own shell, which colour many such crystals, are missing. Its magnetic order, with its orbitals, has less symmetry than the given structure, and so adds to any difference between polarisations. Domains, or warmth, would average that part out. Local fields would lower the index and the absorption most for light polarised perpendicular to its layers. In our tests on four layered semiconductors, that index less the one within the layers was 0.2 to 0.6 too high, so a large birefringence may be half the real one, and a small one many times too small or of the wrong sign."]}, "run_times": {"this_property": ["HSE06 single point with band energies (32 atoms, 8 k-points, bands at 7 k-points, spin-polarised): 3.3 min on 32 vCPUs (Intel Xeon).", "r²SCAN+rVV10 single point with independent-particle optics (32 atoms, 128 k-points, 326 bands, k·p interpolation between the k-points, spin-polarised): 8.7 min on 16 vCPUs (Intel Xeon).", "r²SCAN+rVV10 single point with independent-particle optics (32 atoms, 128 k-points, 1 k-point for the optics, 61 empty bands, spin-polarised): 3.3 min on 16 vCPUs (Intel Xeon).", "Together these used 4.9 vCPU-hours."]}}